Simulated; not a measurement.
{"formula": "Ni8Ge2P", "space_group": "Immm", "property": "relaxed structure and formation energy", "method": {"name": "r²SCAN", "program": "dft", "known_error": "On alloys and other crystals with few anions or none in our tests, it missed measured formation enthalpies by 0.05 eV per atom and volumes by 1.5% on average. Its competing phases and elements may have used any of our builds. Put on one zero, their energies agreed within 0.13 meV per atom in nine of ten, but about one magnetic run in fifty ended in another state."}, "notes": ["A learned potential took the relaxation's first steps, and DFT finished it. No distortion of lower symmetry was looked for, except any that an order of spins or orbitals brings, so the crystal may be unstable against one.", "The hull is built from a list of measured and predicted phases of these elements, in the same method. Most of those were relaxed by a learned potential and then loosely by DFT, which in a few left the potential's cell as it was.", "In our tests the cohesive energies of 22 transition metals missed by 0.4 eV per atom on average, and a compound carries its elements' errors in proportion.", "The states at the Fermi level are averaged over about 0.1 eV.", "A label such as Ni1 counts that element's sites, in the structure's order.", "The formation energy is relative to ferromagnetic fcc Ni, diamond Ge and black P (measured enthalpies usually start from red P or else from white P, which lies higher).", "Our list of phases has no other structure of this formula, so none was compared."], "caution": "Some of these results are doubtful; see the notes after them.", "structure": {"cell": {"a": 3.991, "b": 5.107, "c": 12.155}, "sites": [["Ni", "4g", 0, 0.2445, 0], ["Ni", "4i", 0, 0, 0.186], ["Ni", "8l", 0, 0.2443, 0.3611], ["Ge", "4j", 0.5, 0, 0.3206], ["P", "2b", 0, 0.5, 0.5]], "relaxed_in": "r²SCAN", "before_relaxation": {"source": "a calculated one from the Alexandria database", "space_group": "C2/m", "cell": {"a": 13.365, "b": 3.939, "c": 5.211, "beta": 110.5}, "sites": [["Ni", "4i", 0.1104, 0, 0.4172], ["Ni", "4i", 0.1513, 0, 0.933], ["Ni", "4i", 0.3051, 0, 0.75], ["Ni", "4i", 0.4864, 0, 0.228], ["Ge", "4i", 0.3204, 0, 0.3104], ["P", "2a", 0, 0, 0]]}}, "values": {"formation_energy_eV_per_atom": -0.281, "energy_above_hull_meV_per_atom": 59, "cohesive_energy_eV_per_atom": 4.68, "band_gap_eV": 0.0, "states_at_fermi_level_per_eV_per_atom": 0.53, "unenhanced_sommerfeld_coefficient_mJ_per_K2_per_mol_of_atoms": 1.26, "density_g_per_cm3": 8.66, "volume_Å3_per_atom": 11.26, "magnetic_order": "none", "dimensions_of_bonding": 3, "is_polar": false, "nearest_neighbours_Å": {"Ni–P": 2.13, "Ni–Ge": 2.4, "Ni–Ni": 2.45}, "neighbours": {"Ni1": "2 P at 2.35 Å, 8 Ni (1 at 2.50, 2 at 2.58 and 5 at 2.61 Å) and 2 Ge at 2.54 Å", "Ni2": "8 Ni (4 at 2.45, 2 at 2.47 and 2 at 2.58 Å) and 4 Ge (2 at 2.55 and 2 at 2.58 Å) [anticuboctahedron]", "Ni3": "1 P at 2.13 Å, 3 Ge (2 at 2.40 and 1 at 2.57 Å) and 7 Ni at 2.45 to 2.61 Å", "Ge": "12 Ni at 2.40 to 2.58 Å [anticuboctahedron]", "P": "8 Ni (4 at 2.13 and 4 at 2.35 Å) [PNi₈ cube]"}, "shortest_distances_of_other_pairs_Å": {"Ge–Ge": 3.67}, "lowest_mixture_of_other_formulas": [{"formula": "Ni5GeP", "space_group": "P4/mmm", "share_of_atoms": 0.636, "formation_energy_eV_per_atom": -0.394, "structure_is_from": "Alexandria"}, {"formula": "Ni3Ge", "space_group": "Pm-3m", "share_of_atoms": 0.364, "formation_energy_eV_per_atom": -0.244, "structure_is_from": "the Materials Project"}], "energy_above_that_mixture_meV_per_atom": 59}, "notes_on_the_results": {"notes": ["The crystal's relaxation moved far from the starting structure.", "The crystal's relaxation began in space group C2/m with 11 atoms in the primitive cell, and ended within 0.03 Å of the higher symmetry of space group Immm.", "No lower state came from starting with parallel spins."]}, "run_times": {"relaxation_and_ground_state": ["The learned potential PET-OMat, first guess at the structure, which DFT may not use (11 atoms): 10 s on 4 vCPUs (AMD EPYC).", "r²SCAN single point, 2 runs (11 atoms): 11 s (72 k-points, spin-polarised) and 14 s (243 k-points, light settings) on 4 vCPUs.", "r²SCAN single point, 2 runs (11 atoms, 243 k-points, spin-polarised, light settings): 9 to 13 s each on 16 vCPUs (Intel Xeon).", "r²SCAN relaxation, 3 runs (11 atoms): from 20 s (320 k-points, 11 steps) to 26 s (800 k-points, 4 steps) on 16 vCPUs, summing to 71 s.", "r²SCAN single point with band energies (11 atoms, 384 k-points, bands at 524 k-points): 30 s on 16 vCPUs (Intel Xeon).", "Together these used 35 vCPU-minutes."]}}